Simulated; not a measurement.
{"material": "amorphous Si₇₉N₁₄H₇ at 2.344 g/cm³", "nominal_atomic_percent": {"H": 7.0, "N": 14.0, "Si": 79.0}, "how_its_cells_were_made": "Learned potentials (NEPs) cooled 6 melts of about 105 atoms (starting temperature 2900 to 3200 K) at 6.4 to 440 K/ps, at the stated density. Of several coolings of each, the amorphous one of lowest energy was annealed by the learned potential PET-MAD. The amorphous ones were 5 from NEP89 and 1 from the NEP fitted to PBEsol. VASP, in r²SCAN+rVV10 without spin, then relaxed each glass's atoms at 0 K. Springs hindered gas molecules from forming while it was hot. The density is an input. So fast a quench leaves far more dangling bonds than a real film has, and the composition may really crystallise or unmix.", "cell": "Number 2 of 6. One cell's values scatter about the glass's.", "atoms_in_the_cell": {"H": 8, "N": 14, "Si": 82}, "structure": {"method": "A learned potential's quench, last relaxed in r²SCAN+rVV10 by our DFT code.", "cubic_cell_side_angstrom": 12.11, "positions_angstrom": {"H": [[10.19, 7.41, 9.86], [6.08, 3.91, 0.42], [7.48, 5.3, 5.61], [2.64, 5.13, 4.94], [5.82, 2.3, 5.76], [5.9, 2.15, 3.52], [4.31, 10.21, 10.43], [6.33, 7.1, 1.97]], "N": [[11.68, 9.38, 8.96], [9.16, 10.82, 1.11], [11.04, 5.63, 6.18], [2.12, 5.96, 0.59], [0.38, 6.72, 8.5], [9.96, 7.86, 7.37], [9.97, 5.94, 1.25], [1.58, 7.82, 2.59], [6.3, 4.65, 2.99], [6.75, 1.98, 7.98], [2.9, 11.53, 8.8], [2.33, 8.8, 9.58], [4.03, 6.36, 2.66], [9.29, 8.29, 4.5]], "Si": [[6.75, 8.63, 10.66], [0.35, 11.75, 1.64], [3.39, 2.49, 10.38], [6.31, 11.17, 6.23], [9.25, 8.89, 6.14], [3.41, 3.03, 1.88], [3.29, 7.96, 2.91], [1.42, 4.25, 4.87], [11.27, 1.43, 0.57], [9.78, 9.39, 0.03], [2.03, 11.06, 7.34], [2.65, 8.95, 6.51], [3.87, 0.88, 8.74], [11.85, 10.91, 8.11], [5.74, 6.3, 3.13], [11.07, 5.97, 11.87], [5.75, 7.36, 5.26], [0.28, 7.63, 3.69], [6.61, 5.83, 8.62], [3.57, 1.24, 0.25], [9.42, 0.37, 3.97], [10.6, 0.78, 8.82], [4.8, 11.3, 4.46], [5.89, 8.1, 8.59], [7.99, 3.96, 2.84], [7.01, 3.0, 9.37], [4.13, 9.02, 4.74], [1.12, 0.57, 3.75], [6.16, 0.31, 8.23], [3.48, 7.96, 8.48], [3.58, 9.27, 0.99], [4.7, 3.49, 5.74], [8.29, 12.0, 9.32], [11.19, 2.17, 6.95], [1.28, 5.14, 8.55], [1.15, 3.33, 6.99], [3.59, 5.34, 1.28], [1.72, 7.65, 0.84], [7.21, 6.7, 11.95], [6.3, 12.06, 2.57], [7.49, 10.08, 1.97], [9.04, 0.63, 0.67], [5.77, 9.9, 0.24], [7.94, 8.04, 3.39], [11.33, 2.31, 10.5], [3.15, 2.06, 6.77], [7.5, 1.18, 11.11], [0.69, 8.18, 9.55], [11.89, 8.14, 11.74], [10.0, 4.27, 6.71], [5.43, 5.16, 11.98], [11.88, 3.38, 1.75], [0.89, 4.78, 0.16], [2.78, 0.18, 5.37], [0.46, 8.69, 5.72], [11.36, 0.65, 5.14], [2.31, 11.2, 0.32], [5.19, 5.55, 6.76], [5.67, 0.18, 0.25], [9.03, 7.52, 1.38], [5.11, 3.41, 3.43], [8.55, 4.86, 0.47], [3.54, 5.64, 8.49], [8.68, 4.66, 8.71], [10.1, 8.58, 8.94], [2.86, 10.4, 10.14], [10.27, 4.81, 2.71], [8.64, 9.85, 10.11], [1.24, 3.55, 10.31], [8.22, 4.03, 5.28], [1.51, 2.75, 3.15], [9.89, 4.29, 10.69], [7.36, 2.16, 6.36], [8.36, 0.09, 6.0], [8.06, 1.56, 2.57], [10.38, 10.87, 2.51], [6.93, 8.95, 6.64], [5.01, 4.34, 9.87], [11.65, 5.54, 4.51], [10.39, 8.66, 3.18], [10.97, 10.57, 6.03], [11.49, 7.06, 7.05]]}}, "density": {"method": "It's an input.", "g_per_cm3": 2.34}, "pressure": {"method": "The static pressure at that density, in r²SCAN+rVV10 by our DFT code.", "known_error": "It was within 1.5 GPa of VASP's in 19 films. It depends on the quench, and isn't a prediction of a deposited film's stress.", "gpa": -0.9}, "thermal_conductivity": {"method": "Calculated by the harmonic theory of Allen and Feldman, in r²SCAN+rVV10 without spin, by our plane-wave PAW DFT code. That relaxed the cell's atoms again at its volume, to 0.003 eV/Å, and found its force constants by perturbation theory, at 500 eV and the k-point (¼, ¼, ¼). They were interpolated to 4×4×4 wavevectors. The long-ranged forces of the Born charges are left out in this cell, where the filled and empty levels at that k-point, which may be a defect's, lie within 0.5 eV, and the levels there are smeared by 0.05 eV. A mode's diffusivity sums its couplings to the others by the heat flux, and we gave that sum's delta function a Gaussian's standard deviation of 1.2 meV, which is four spacings of the lower half of the modes. The modes have Bose–Einstein statistics, and the structure is frozen at every temperature. Anharmonicity, the long free paths of sound waves, any electrons' heat and a film's interfaces are left out.", "known_error": "It failed its check, and can read far too low. For 17 films of silicon nitride, silicon and carbon at room temperature, it gave a median 0.7 of the measured value, and 0.4 to 1.0 for eight in ten. It told them apart no better than one constant does. Hydrogenated silicon came out at a third of the measured value, and a bulk diamond-like carbon at under a tenth. Three carbon films read 0.8 to 1.5 at room temperature, and 0.4 to 0.9 at 100 K.", "cautions": ["Some of these results are doubtful; see the notes after them."], "at_300_k_w_per_m_k": 0.76, "along_x_y_and_z_at_300_k_w_per_m_k": [0.81, 0.748, 0.722], "by_temperature_w_per_m_k": {"100 K": 0.444, "150 K": 0.592, "200 K": 0.677, "250 K": 0.728, "300 K": 0.76, "400 K": 0.795, "500 K": 0.813, "600 K": 0.823}, "notes_on_the_results": {"cautions": ["In this cell, halving or doubling the Gaussian changes the value at 300 K by 11%.", "In this cell, halving or doubling the Gaussian changes the value at 100 K by 18%."]}}, "run_times": ["r²SCAN+rVV10 relaxation, perturbation theory and Allen–Feldman sums in our DFT code (104 atoms): 638 s on 16 vCPUs (AMD EPYC)."]}